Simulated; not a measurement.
{"formula": "LaAlO3", "space_group": "Pm-3m", "property": "Seebeck coefficient against doping and temperature", "of": {"carriers": "holes"}, "method": {"name": "Boltzmann equation at a constant relaxation time, on HSE06's bands with spin–orbit coupling, as our own script fitted them to its levels and r²SCAN's", "program": "The DFT code and BoltzTraP2 26.3.1", "known_error": "In our only tests with gaps over 1 eV in r²SCAN, on three oxides and TiCoSb, whose gaps reach 2.2 eV, it fell short of all 14 measured coefficients, typically by a third."}, "notes": ["BoltzTraP2 interpolated the bands from 138 k-points that symmetry leaves distinct, and misses further points near the edges by about 1 meV.", "Each mass is that of one parabolic band with as many holes and the same conductivity or Seebeck coefficient.", "While one sign of carrier conducts, the coefficient depends on how the relaxation time changes with energy, and not on its length. The second set of values has scattering in proportion to the density of states, which in doped crystals missed measurements by more, nearly always falling short, and sometimes had the wrong sign.", "Doping only moves the Fermi level in the static crystal's bands, which is crude at 10²¹ per cm³. Phonon drag and polarons are left out, and whether the crystal can be so doped or so heated isn't calculated.", "The remaining notes are on the crystal's structure and ground state.", "A measured crystal that otherwise matches it is reported with a distortion to a lower symmetry, which the calculated one lacks.", "The gap in r²SCAN is typically 20 to 30% too narrow, by our tests."], "caution": "Some of these results are doubtful; see the notes after them.", "structure": {"cell": {"a": 3.787}, "sites": [["La", "1a", 0, 0, 0], ["Al", "1b", 0.5, 0.5, 0.5], ["O", "3c", 0, 0.5, 0.5]], "relaxed_in": "r²SCAN", "starting_structure": "a calculated one from the Materials Project"}, "values": {"net_doping_per_cm3": [1e+18, 1e+19, 1e+20, 1e+21], "seebeck_coefficient_microvolt_per_K": {"300 K": [708, 510, 316, 143], "600 K": [808, 610, 413, 223], "900 K": [865, 667, 469, 275]}, "seebeck_coefficient_with_scattering_by_density_of_states_microvolt_per_K": {"300 K": [629, 432, 242, 98], "600 K": [742, 544, 348, 167], "900 K": [804, 606, 409, 219]}, "conductivity_over_relaxation_time_1e18_per_ohm_m_s": {"300 K": [0.019, 0.19, 1.9, 18], "600 K": [0.018, 0.18, 1.8, 17], "900 K": [0.017, 0.17, 1.7, 16]}, "fermi_level_below_the_valence_band_top_eV": {"300 K": [-0.14, -0.08, -0.02, 0.06], "600 K": [-0.35, -0.23, -0.11, 0.03], "900 K": [-0.58, -0.4, -0.22, -0.03]}, "conductivity_mass_in_electron_masses": {"300 K": [1.4, 1.4, 1.5, 1.5], "600 K": [1.6, 1.6, 1.6, 1.6], "900 K": [1.7, 1.7, 1.7, 1.7]}, "seebeck_mass_in_electron_masses": {"300 K": [5.3, 5.3, 5.4, 5.7], "600 K": [5.7, 5.7, 5.7, 5.8], "900 K": [5.9, 5.9, 5.9, 6.0]}, "highest_power_factor_over_relaxation_time_1e10_W_per_m_K2_s": {"300 K": 37, "600 K": 86, "900 K": 120}, "doping_at_that_power_factor_per_cm3": {"300 K": 1e+21, "600 K": 1e+21, "900 K": 1e+21}, "seebeck_coefficient_at_that_power_factor_microvolt_per_K": {"300 K": 143, "600 K": 223, "900 K": 275}, "gap_of_these_bands_eV": 4.85}, "ground_state": {"method": "r²SCAN", "program": "dft", "energy_above_hull_meV_per_atom": 0, "magnetic_order": "none"}, "notes_on_the_results": {"notes": ["The bands are r²SCAN's, corrected by a fit to HSE06's own levels at 58 k-points. Near the edges the fit misses a point that is left out of it by about 2 meV, on average.", "The bands have a gap of 4.85 eV, against a gap of 4.01 eV in r²SCAN with spin–orbit coupling. HSE06 places f bands only roughly, so these results would be unreliable if the narrow f bands of La lay near a band edge, which this calculation doesn't tell.", "Within 0.3 eV of their top, the valence bands have maxima at R (one valley, shared by 2 bands), at R (one valley, 0.02 eV lower), at Γ (one valley, shared by 2 bands, 0.11 eV lower) and at Γ (one valley, 0.28 eV lower). Valleys with a barrier of under 15 meV between them count as one.", "The highest power factor is sought among the dopings of 10¹⁷ to 10²¹ per cm³ that give the coefficient the carriers' own sign, and leave the Fermi level within 0.5 eV of the gap. At 300, 600 and 900 K it is still rising at one of those limits."]}, "run_times": {"this_property": ["r²SCAN+SOC single point with band energies, 5 runs (5 atoms, 256 k-points): from 9 s (bands at 8 k-points) to 26 s (bands at 125 k-points) on 4 vCPUs (AMD EPYC), summing to 76 s.", "Gaussian-process model of a hybrid's correction to the bands, 3 runs: 1 to 3 s each on 4 vCPUs (Intel Xeon), summing to 5 s.", "HSE06+SOC single point with band energies, 2 runs (5 atoms, 5×5×5 k-mesh, light settings): 91 s (bands at 20 k-points) and 3.5 min (bands at 28 k-points) on 16 vCPUs.", "BoltzTraP2, band interpolation and Boltzmann transport (5 atoms, 5 bands, 138 irreducible k-points): 7 s on 4 vCPUs (Intel Xeon).", "BoltzTraP2, band interpolation and search for valleys (5 atoms, 5 bands, 138 irreducible k-points): 4 s on 4 vCPUs (Intel Xeon).", "Together these used 87 vCPU-minutes."]}}